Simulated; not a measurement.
{"formula": "CaB8O11(OH)4", "space_group": "P2_1", "property": "electric field gradients and quadrupole couplings", "method": {"name": "r²SCAN", "program": "dft", "known_error": "In our tests on 74 crystals, 83 quadrupole couplings of various elements lay typically 10% from the measured ones, and within 25% four times in five, though small ones can be far off."}, "notes": ["The gradients are for atoms at rest. Vzz is the tensor's principal value of largest size. A coupling is the size of eQVzz/h, for the isotope's tabulated quadrupole moment Q (Stone, IAEA, INDC(NDS)-0833, 2021). A site's number counts its element's sites in the structure's order.", "Our tests had no ²H. Where water or a CH₃, NH₃ or NH₄ group turns, a measured coupling is an average, and can be far smaller.", "The remaining notes are on the crystal's structure and ground state.", "The gap in r²SCAN is typically 20 to 30% too narrow, by our tests."], "caution": "Some of these results are doubtful; see the notes after them.", "structure": {"cell": {"a": 7.446, "b": 8.321, "c": 9.778, "beta": 108.06}, "sites": [["Ca", "2a", 0.0987, 0.0011, 0.2777], ["H", "2a", 0.3272, 0.5241, 0.906], ["H", "2a", 0.373, 0.5293, 0.1782], ["H", "2a", 0.3645, 0.05, 0.5692], ["H", "2a", 0.3643, 0.0136, 0.1026], ["B", "2a", 0.013, 0.3329, 0.4869], ["B", "2a", 0.0375, 0.3428, 0.0193], ["B", "2a", 0.0816, 0.0925, 0.9029], ["B", "2a", 0.0872, 0.0922, 0.6428], ["B", "2a", 0.1267, 0.3785, 0.2822], ["B", "2a", 0.3848, 0.0825, 0.8492], ["B", "2a", 0.4053, 0.4802, 0.7308], ["B", "2a", 0.4159, 0.4716, 0.48], ["O", "2a", -0.0003, 0.2479, 0.6024], ["O", "2a", 0.0162, 0.2567, 0.8971], ["O", "2a", 0.0103, 0.0193, 0.7549], ["O", "2a", 0.0195, 0.9992, 0.0044], ["O", "2a", 0.0531, 0.9866, 0.5204], ["O", "2a", 0.0752, 0.2705, 0.3804], ["O", "2a", 0.1096, 0.2828, 0.1547], ["O", "2a", 0.2746, 0.5097, 0.8017], ["O", "2a", 0.2892, 0.0858, 0.9473], ["O", "2a", 0.2938, 0.106, 0.7069], ["O", "2a", 0.3175, 0.443, 0.3399], ["O", "2a", 0.3328, 0.4523, 0.5862], ["O", "2a", 0.4008, 0.0239, 0.4827], ["O", "2a", 0.4039, 0.9769, 0.2048], ["O", "2a", 0.4248, 0.5527, 0.1001]], "relaxed_in": "r²SCAN", "starting_structure": "a measured one from the Crystallography Open Database"}, "values": {"sites": {"Ca": {"Vzz_1e21_V_per_m2": -1.81, "asymmetry": 0.81, "isotope": "43Ca", "quadrupole_coupling_size_MHz": 1.79, "highest_NQR_line_MHz": 0.357}, "H1": {"Vzz_1e21_V_per_m2": 3.39, "asymmetry": 0.1, "isotope": "2H", "quadrupole_coupling_size_MHz": 0.234, "highest_NQR_line_MHz": 0.182}, "H2": {"Vzz_1e21_V_per_m2": 3.62, "asymmetry": 0.1, "isotope": "2H", "quadrupole_coupling_size_MHz": 0.25, "highest_NQR_line_MHz": 0.194}, "H3": {"Vzz_1e21_V_per_m2": 3.02, "asymmetry": 0.12, "isotope": "2H", "quadrupole_coupling_size_MHz": 0.208, "highest_NQR_line_MHz": 0.163}, "H4": {"Vzz_1e21_V_per_m2": 2.66, "asymmetry": 0.14, "isotope": "2H", "quadrupole_coupling_size_MHz": 0.184, "highest_NQR_line_MHz": 0.145}, "B1": {"Vzz_1e21_V_per_m2": 2.53, "asymmetry": 0.13, "Vzz_axis": "at 88° to its shortest bond (to O)", "isotope": "11B", "quadrupole_coupling_size_MHz": 2.48, "highest_NQR_line_MHz": 1.25}, "B2": {"Vzz_1e21_V_per_m2": 2.49, "asymmetry": 0.14, "Vzz_axis": "at 89° to its shortest bond (to O)", "isotope": "11B", "quadrupole_coupling_size_MHz": 2.44, "highest_NQR_line_MHz": 1.23}, "B3": {"Vzz_1e21_V_per_m2": 0.64, "asymmetry": 0.28, "Vzz_axis": "at 66° to its shortest bond (to O)", "isotope": "11B", "quadrupole_coupling_size_MHz": 0.627, "highest_NQR_line_MHz": 0.318}, "B4": {"Vzz_1e21_V_per_m2": 0.67, "asymmetry": 0.31, "Vzz_axis": "at 69° to its shortest bond (to O)", "isotope": "11B", "quadrupole_coupling_size_MHz": 0.654, "highest_NQR_line_MHz": 0.332}, "B5": {"Vzz_1e21_V_per_m2": 0.71, "asymmetry": 0.22, "Vzz_axis": "towards a neighbouring O", "isotope": "11B", "quadrupole_coupling_size_MHz": 0.7, "highest_NQR_line_MHz": 0.353}, "B6": {"Vzz_1e21_V_per_m2": 2.47, "asymmetry": 0.09, "Vzz_axis": "at 89° to its shortest bond (to O)", "isotope": "11B", "quadrupole_coupling_size_MHz": 2.43, "highest_NQR_line_MHz": 1.22}, "B7": {"Vzz_1e21_V_per_m2": 2.53, "asymmetry": 0.01, "Vzz_axis": "at 88° to its shortest bond (to O)", "isotope": "11B", "quadrupole_coupling_size_MHz": 2.48, "highest_NQR_line_MHz": 1.24}, "B8": {"Vzz_1e21_V_per_m2": 2.49, "asymmetry": 0.17, "Vzz_axis": "at 89° to its shortest bond (to O)", "isotope": "11B", "quadrupole_coupling_size_MHz": 2.45, "highest_NQR_line_MHz": 1.23}, "O1": {"Vzz_1e21_V_per_m2": 8.51, "asymmetry": 0.33, "isotope": "17O", "quadrupole_coupling_size_MHz": 5.27, "highest_NQR_line_MHz": 1.55}, "O2": {"Vzz_1e21_V_per_m2": 8.25, "asymmetry": 0.3, "isotope": "17O", "quadrupole_coupling_size_MHz": 5.11, "highest_NQR_line_MHz": 1.51}, "O3": {"Vzz_1e21_V_per_m2": -13.5, "asymmetry": 0.05, "isotope": "17O", "quadrupole_coupling_size_MHz": 8.35, "highest_NQR_line_MHz": 2.5}, "O4": {"Vzz_1e21_V_per_m2": 8.38, "asymmetry": 0.52, "isotope": "17O", "quadrupole_coupling_size_MHz": 5.19, "highest_NQR_line_MHz": 1.49}, "O5": {"Vzz_1e21_V_per_m2": 8.88, "asymmetry": 0.42, "isotope": "17O", "quadrupole_coupling_size_MHz": 5.5, "highest_NQR_line_MHz": 1.6}, "O6": {"Vzz_1e21_V_per_m2": 8.29, "asymmetry": 0.59, "isotope": "17O", "quadrupole_coupling_size_MHz": 5.13, "highest_NQR_line_MHz": 1.45}, "O7": {"Vzz_1e21_V_per_m2": 8.41, "asymmetry": 0.22, "isotope": "17O", "quadrupole_coupling_size_MHz": 5.21, "highest_NQR_line_MHz": 1.55}, "O8": {"Vzz_1e21_V_per_m2": 10.6, "asymmetry": 0.55, "isotope": "17O", "quadrupole_coupling_size_MHz": 6.56, "highest_NQR_line_MHz": 1.87}, "O9": {"Vzz_1e21_V_per_m2": 8.09, "asymmetry": 0.39, "isotope": "17O", "quadrupole_coupling_size_MHz": 5.0, "highest_NQR_line_MHz": 1.46}, "O10": {"Vzz_1e21_V_per_m2": 8.48, "asymmetry": 0.28, "isotope": "17O", "quadrupole_coupling_size_MHz": 5.25, "highest_NQR_line_MHz": 1.55}, "O11": {"Vzz_1e21_V_per_m2": 9.13, "asymmetry": 0.22, "isotope": "17O", "quadrupole_coupling_size_MHz": 5.65, "highest_NQR_line_MHz": 1.68}, "O12": {"Vzz_1e21_V_per_m2": 9.56, "asymmetry": 0.51, "isotope": "17O", "quadrupole_coupling_size_MHz": 5.92, "highest_NQR_line_MHz": 1.7}, "O13": {"Vzz_1e21_V_per_m2": 9.03, "asymmetry": 0.56, "isotope": "17O", "quadrupole_coupling_size_MHz": 5.59, "highest_NQR_line_MHz": 1.59}, "O14": {"Vzz_1e21_V_per_m2": 8.66, "asymmetry": 0.54, "isotope": "17O", "quadrupole_coupling_size_MHz": 5.36, "highest_NQR_line_MHz": 1.53}, "O15": {"Vzz_1e21_V_per_m2": 10.8, "asymmetry": 0.56, "isotope": "17O", "quadrupole_coupling_size_MHz": 6.7, "highest_NQR_line_MHz": 1.91}}}, "ground_state": {"method": "r²SCAN", "program": "dft", "energy_above_hull_meV_per_atom": 0, "magnetic_order": "none"}, "notes_on_the_results": {"notes": ["By Löwdin's projections, B1's p orbital along the axis of Vzz holds 0.51 electrons, and the two across it 0.62 each on average; B7's p orbital along the axis of Vzz holds 0.51 electrons, and the two across it 0.60 each on average; B8's p orbital along the axis of Vzz holds 0.51 electrons, and the two across it 0.60 each on average. These counts move charge from anions to cations, so they compare only between sites with like neighbours, and to about 0.03 electron. In our tests an imbalance of under 0.2 electron followed the gradient poorly.", "Where the asymmetry is near 1, Vzz's sign and axis say little."]}, "run_times": {"this_property": ["r²SCAN single point with electric field gradients (56 atoms, 72 k-points): 45 s on 16 vCPUs (AMD EPYC).", "r²SCAN single point (56 atoms, 72 k-points): 55 s on 16 vCPUs (AMD EPYC).", "Together these used 27 vCPU-minutes."]}}